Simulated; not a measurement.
{"formula": "K3InSb2", "space_group": "Ibam", "property": "spin–orbit splittings at the band edges", "method": {"name": "r²SCAN with spin–orbit coupling", "program": "dft", "known_error": "In our tests on 11 semiconductors with no atom heavier than tellurium, r²SCAN's split-off energies were typically 5% under the measured ones (in Carrier and Wei, arXiv:cond-mat/0403409), while its gaps are usually too narrow, and its spin splittings have had only one test against measurement (Sakano et al., arXiv:1205.3005)."}, "notes": ["The bands, and so the gap, were made self-consistent with spin–orbit coupling, with no atom moved.", "The crystal has an inversion, which with time reversal keeps every level twofold, so no band's spins are split.", "Coordinates of k are in the reciprocal axes of the conventional cell.", "The remaining notes are on the crystal's structure and ground state.", "Without spin–orbit coupling, a narrow gap in r²SCAN+rVV10 of a compound of Sb, Te, Hg or Tl can be too wide as well as too narrow.", "With spin–orbit coupling a gap in r²SCAN+rVV10 is usually too narrow, so it needn't be nearer the real one than the gap without."], "values": {"r²SCAN_gap_without_the_coupling_eV": 1.19, "r²SCAN_gap_with_the_coupling_eV": 1.04, "valence_top_at": "Γ", "conduction_bottom_at": "near k = (0, 1, 0.25)", "valence_spin_splitting_meV": 0, "valence_spin_splitting_coefficient_α_eV_Å": 0, "conduction_spin_splitting_meV": 0, "conduction_spin_splitting_coefficient_α_eV_Å": 0}, "structure": {"cell": {"a": 8.242, "b": 15.346, "c": 7.378}, "sites": [["K", "4a", 0, 0, 0.25], ["K", "8j", 0.2035, 0.3248, 0], ["In", "4b", 0.5, 0, 0.25], ["Sb", "8j", 0.1975, 0.6017, 0]], "relaxed_in": "r²SCAN+rVV10", "starting_structure": "a calculated one, made by putting other elements into a structure from the Materials Project or the Crystallography Open Database and relaxing it with the learned potential PET-OMat"}, "ground_state": {"method": "r²SCAN+rVV10", "program": "dft", "energy_above_hull_meV_per_atom": 0, "magnetic_order": "none"}, "notes_on_the_results": {"notes": ["Without the coupling, neither edge is a threefold level that lies clear of the other bands, so no split-off energy is given."]}, "run_times": {"this_property": ["r²SCAN single point, 2 runs (12 atoms): 8 s (3×3×3 k-mesh) and 16 s (96 k-points) on 4 vCPUs (AMD EPYC).", "r²SCAN single point with band energies, 2 runs (12 atoms, 3×3×3 k-mesh): 6 s (bands at 38 k-points) and 9 s (bands at 60 k-points) on 16 vCPUs (AMD EPYC).", "r²SCAN single point with band energies (12 atoms, 3×3×3 k-mesh, bands at 18 k-points): 14 s on 4 vCPUs (AMD EPYC).", "r²SCAN+SOC single point with band energies (12 atoms, 3×3×3 k-mesh, with a search for the band edges over many further k-points): 13 s on 16 vCPUs (AMD EPYC).", "Together these used 10 vCPU-minutes."]}}